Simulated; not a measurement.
{"material": "amorphous As₂₃Si₁₅Te₆₂", "family": "selector and phase-change alloys", "design": {"base": "Te", "second": "Si", "second_percent": 15, "third": "As", "third_percent": 23, "fourth": null, "fourth_percent": 0}, "nominal_atomic_percent": {"As": 23.0, "Si": 15.0, "Te": 62.0}, "method": "A learned potential (a NEP) cooled 6 melts of about 100 atoms (starting temperature 1200 K) at 0.7 K/ps, under 0.3 GPa, and another, PET-MAD, annealed them. r²SCAN+rVV10 then relaxed each glass's atoms and volume at 0 K. The melts were cooled under a load, which was chosen to bring six trial glasses near their measured densities. So fast a quench leaves more disorder than a real glass has, and the composition may really crystallise or unmix. The cells were relaxed in r²SCAN+rVV10 at one k-point, without spin, first by VASP and then more tightly by our DFT code, which moved a cell's atoms by up to 0.86 Å. The density, the neighbours, the spectrum and HSE06's levels are our DFT code's, of the cells as it left them. The moduli, the formation energy and any dielectric constant are VASP's, of the cells as VASP had left them. A cell counts as relaxed if no force is over 0.15 eV/Å. A learned potential proposes how the ions follow a strain or a field, and directions in which it slides are pinned. That can leave one cell's modulus a fifth too high. The moduli are Voigt's averages, an upper bound. Neighbours are counted within 0.4 Å of the sum of their covalent radii but not across four-membered rings, and their means are over the atoms. The mean bond length averages each kind of bond's median. The formation energy is from the elements' crystals and molecules, whose runs had their own cutoff and k-meshes, with no correction. The electrons' responses are plain r²SCAN's. The spectrum is our DFT code's, of independent electrons on a 2×2×2 mesh, with the empty bands raised by HSE06's shift. Tauc's line is fitted where α is 100,000 to 400,000 per cm. The index is at 1550 nm, from that spectrum alone. The index leaves out the defects' absorption, below the Tauc gap or under 0.25 eV in r²SCAN. From that cut up to the foot of the range of Tauc's fit, or to 0.2 eV above the cut if that is higher, ε₂ is capped by a curve of Tauc's form, (1 − cut/E)², which is scaled to meet the spectrum there, so that ε₂ falls to zero with no step. That shape is a choice. The index's standard error holds the cut and the cap still. A nearly gapless cell's index can be a fifth from the others'. The gap between a cell's HSE06 levels is left out where its gap at Γ in r²SCAN+rVV10 is under 0.25 eV, as such a cell may have a lower state with spin. In plain r²SCAN the mean gap of the cells whose HSE06 gaps are given is 0.36 eV at Γ, but 0.20 eV on the spectrum's mesh, so a gap at Γ can overstate a cell's band gap.", "check_against_measurements": {"summary": "Against measurements on chalcogenide films and glasses, this method's mean error, and its root-mean-square error in a change, were: density 3% low and 4% (32 cases, and 1 with no value); Young's modulus 14% low and 20% (32 cases); index 7% high and 11% (18 cases); dielectric constant κ 4% high and 24% (8 cases, and 2 with no value); Tauc gap 22% low and 29% (27 cases). Over amorphous materials of all sorts, they were 1% high and 2% for 50 bond lengths, and 1% high and 13% for 53 coordination numbers. Between like materials the Tauc gap did no better than predicting no change. There were too few cases to judge dielectric constant κ. No formation energy or thermal conductivity was compared. The check didn't have the cap on the spectrum, or our DFT code's relaxation, spectra and levels, so the errors with those are untested.", "properties": {"density": {"bar": "met", "least_change_taken_as_resolved": "10%"}, "Young's modulus": {"bar": "missed, with an error in a change of 20%, against a bar of 13% and 44% for predicting no change", "least_change_taken_as_resolved": "22%"}, "refractive index": {"bar": "missed, with an error in a change of 11%, against a bar of 3.5% and 22% for predicting no change", "least_change_taken_as_resolved": "13%"}, "mean bond length": {"bar": "missed, with an error in a change of 2.7% among films, against a bar of 2% and 22% for predicting no change", "least_change_taken_as_resolved": "4%"}, "mean coordination number": {"bar": "missed, with an error in a change of 13% (15% among films), against a bar of 10% and 69% for predicting no change", "least_change_taken_as_resolved": "17%"}}, "failed": {"Tauc gap, between like materials": "an error in a change of 29%, against a bar of 9% and 24% for predicting no change"}}, "density_g_per_cm3": {"mean": 4.967, "standard_error": 0.029, "cells": 6}, "youngs_modulus_gpa": null, "refractive_index": {"mean": 3.597, "standard_error": 0.05, "cells": 6}, "tauc_gap_ev": {"mean": 0.882, "standard_error": 0.038, "cells": 6}, "mean_coordination": {"mean": 2.563, "standard_error": 0.019, "cells": 6}, "mean_bond_length_angstrom": {"mean": 2.597, "standard_error": 0.002, "cells": 6}, "formation_energy_ev_per_atom": {"mean": 0.067, "standard_error": 0.002, "cells": 6}, "reuss_lower_bound_on_youngs_modulus_gpa": null, "neighbours": {"As": {"As": {"number": 0.725, "median_distance_angstrom": 2.497}, "Si": {"number": 0.652, "median_distance_angstrom": 2.398}, "Te": {"number": 1.638, "median_distance_angstrom": 2.647}}, "Si": {"As": {"number": 1.0, "median_distance_angstrom": 2.398}, "Si": {"number": 0.111, "median_distance_angstrom": 2.354}, "Te": {"number": 2.889, "median_distance_angstrom": 2.533}}, "Te": {"As": {"number": 0.608, "median_distance_angstrom": 2.647}, "Si": {"number": 0.699, "median_distance_angstrom": 2.533}, "Te": {"number": 0.742, "median_distance_angstrom": 2.811}}}, "spectrum": {"note": "Near and below the gap it includes the defect states that so fast a quench leaves. There one cell's transition can dominate, and so coarse a mesh can exaggerate it. Points that those lowest transitions dominate are left out.", "photon_energy_ev": [0.9, 1.4, 1.9, 2.4, 2.9, 3.4, 3.9], "epsilon_2": [2.849, 4.304, 9.031, 11.592, 12.527, 11.917, 10.767]}, "each_cells_hse06_gap_between_levels_at_gamma_ev": [0.479, null, null, 0.555, 0.665, 0.476], "hse06_shift_of_the_spectrum_ev": 0.326, "each_cells_refractive_index": [3.526, 3.501, 3.584, 3.78, 3.706, 3.474], "notes_on_the_results": {"why_null": "Values of youngs_modulus_gpa and reuss_lower_bound_on_youngs_modulus_gpa that aren't known to be sound are left out.", "remarks": ["Cell 1 gave no response to a field. As VASP had left it, its gap in r²SCAN is under 0.25 eV, which is too narrow for a finite field.", "Cell 2 gave no response to a field. As VASP had left it, its gap in r²SCAN is under 0.25 eV, which is too narrow for a finite field.", "Cell 3 gave no response to a field. As VASP had left it, its gap in r²SCAN is under 0.25 eV, which is too narrow for a finite field.", "Cell 4 gave no response to a field. As VASP had left it, its ε∞ was very uneven or far too large, as a level in the gap can make it, and is left out.", "HSE06's highest filled and lowest empty levels at Γ may be a defect's.", "HSE06's shift is how much further apart it puts the six levels on each side of the gap, on average, than r²SCAN does.", "Tauc's line is fitted to the cells' mean r²SCAN spectrum of independent electrons, raised by HSE06's shift, where α is 100,000 to 400,000 cm⁻¹.", "The cells that have a spectrum have a mean density of 4.967 g/cm³.", "The index depends on the place and the shape of its cut. With a linear ramp from 0.2 eV below the cut to 0.2 eV above it, in place of the cap, it would be 3.738."]}, "run_times": ["melt and quench on a learned NEP in LAMMPS, and an anneal on PET-MAD-S 1.6, 6 runs (98 to 102 atoms): 1,177 to 1,520 s each on 4 vCPUs (AMD EPYC).", "r²SCAN+rVV10 relaxation in our DFT code, 6 runs (98 to 102 atoms): 94 to 223 s each on 8 vCPUs (AMD EPYC, Intel Xeon).", "r²SCAN optical spectrum and HSE06 levels in our DFT code, 6 runs (98 to 102 atoms): 124 to 337 s each on 16 vCPUs (AMD EPYC, Intel Xeon)."]}